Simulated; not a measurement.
{"formula": "MgAu(SeO3)2", "space_group": "C2/m", "property": "orbital make-up of the electronic states", "method": {"name": "r²SCAN, with Löwdin's projections of the states", "program": "our DFT code", "known_error": "In our tests on 61 crystals, our DFT code and VASP agreed within 0.05 eV on a centre and 1 point on a share nine times in ten, but another choice of orbitals often changes a share by 10 to 60% of itself, and typically moves a centre by 0.1 eV, or by 0.3 for an early metal's d and 0.7 for a metal's p."}, "notes": ["Our DFT code projects the states on free atoms' orbitals, made orthogonal by Löwdin's method, and our own script averages over energy, so counts and shares are approximate.", "A shell's centre is the mean energy of the middle 80% of its filled states, over all its element's atoms, and its marks are the means around their 10% and 90% points. Its count includes its share of the bonds, so a formally empty shell has one too.", "What a shell has below the lowest energy that is counted, as in the 2s bands of N, O and F, is left out, so its count can be short.", "Energies are from the valence-band top, and states are counted down to −12 eV. A shell may have gaps between its marks, so its centre is a mean and needn't be a level. Weight in a distant band can pull a mark far out, and the centre too.", "The shares of the highest filled and the lowest empty state are means over any states that are degenerate with them. Those within 0.3 eV can differ, since a flatter band nearby can outweigh that state.", "The rest of the states lies in shells that aren't named, such as most elements' outer s, or in no orbital, as between the atoms. Most metals' empty p shells aren't projected on, so their neighbours' counts and shares take in part of that weight.", "These states are calculated without spin–orbit coupling, which would split Au 5d and Se 4p.", "The remaining notes are on the crystal's structure and ground state.", "r²SCAN can choose the wrong magnetic order, or give one to a crystal that really has none."], "caution": "The crystal's structure or ground state is in some doubt; see the notes after the results.", "values": {"filled_shells": {"Au 5d": {"electrons_per_atom": 9.2, "centre_eV": -3.63, "lower_mark_eV": -6.2, "upper_mark_eV": -1.6}, "Se 4p": {"electrons_per_atom": 2.1, "centre_eV": -5.91, "lower_mark_eV": -7.4, "upper_mark_eV": -2.2}, "O 2p": {"electrons_per_atom": 4.9, "centre_eV": -3.89, "lower_mark_eV": -7.1, "upper_mark_eV": -1.6}}, "shares_within_0.3_eV_of_the_valence_band_top_percent": {"O 2p": 52, "Au 5d": 42, "Se 4p": 1, "the rest": 6}, "shares_within_0.3_eV_of_the_conduction_band_bottom_percent": {"Au 5d": 48, "O 2p": 45, "Se 4p": 1, "the rest": 5}, "shares_of_the_highest_filled_state_percent": {"O 2p": 54, "Au 5d": 41, "the rest": 5}, "shares_of_the_lowest_empty_state_percent": {"Au 5d": 49, "O 2p": 42, "Se 4p": 2, "the rest": 7}}, "structure": {"cell": {"a": 8.398, "b": 5.426, "c": 6.55, "beta": 95.06}, "sites": [["Mg", "2a", 0, 0, 0], ["Au", "2c", 0, 0, 0.5], ["Se", "4i", 0.3512, 0, 0.2734], ["O", "4i", 0.2414, 0, 0.0545], ["O", "8j", 0.0164, 0.2557, 0.7536]], "relaxed_in": "r²SCAN", "starting_structure": "a calculated one from the Open Quantum Materials Database"}, "ground_state": {"method": "r²SCAN", "program": "our DFT code", "energy_above_hull_meV_per_atom": 103, "magnetic_order": "antiferromagnetic"}, "notes_on_the_results": {"notes": ["The remaining notes are on the crystal's structure and ground state.", "Without a U, the gap in r²SCAN of a compound with moments on an open d shell can be several times too narrow."]}, "run_times": {"this_property": ["Our DFT code, r²SCAN single point with density of states (20 atoms, 96 k-points, 768-point k-mesh for the density of states, spin-polarised): 95 s on 16 vCPUs (AMD EPYC)."]}}